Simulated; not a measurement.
{"formula": "Ni2InO4", "space_group": "Fd-3m", "property": "relaxed structure and formation energy", "method": {"name": "r²SCAN+U (U = 2.4 eV on Ni)", "program": "dft", "known_error": "On oxides and halides with a U in our tests, it missed measured formation enthalpies by 0.03 eV per atom and volumes by 1% on average. Its competing phases and elements may have used one too. Put on one zero, their energies agreed within 0.13 meV per atom in nine of ten, but about one magnetic run in fifty ended in another state."}, "notes": ["A learned potential took the relaxation's first steps, and DFT finished it. No distortion of lower symmetry was looked for, except any that an order of spins or orbitals brings, so the crystal may be unstable against one.", "The hull is built from a list of measured and predicted phases of these elements, in the same method. Most of those were relaxed by a learned potential and then loosely by DFT, which in a few left the potential's cell as it was.", "The energies of the metals with a U, and of O₂, F₂ and Cl₂, each have a shift that is fitted to measured formation enthalpies.", "The states at the Fermi level are averaged over about 0.1 eV.", "The formation energy is relative to Ni's fitted energy, tetragonal In and O₂'s fitted energy.", "r²SCAN+U can choose the wrong magnetic order, or give one to a crystal that really has none."], "caution": "Some of these results are doubtful; see the notes after them.", "structure": {"origin_choice": 2, "cell": {"a": 8.528}, "sites": [["Ni", "16c", 0, 0, 0], ["In", "8b", 0.375, 0.375, 0.375], ["O", "32e", 0.2357, 0.2357, 0.2357]], "relaxed_in": "r²SCAN+U (U = 2.4 eV on Ni)", "before_relaxation": {"source": "a calculated one from the Open Quantum Materials Database", "space_group": "Fd-3m", "origin_choice": 2, "cell": {"a": 8.529}, "sites": [["Ni", "16c", 0, 0, 0], ["In", "8b", 0.375, 0.375, 0.375], ["O", "32e", 0.2356, 0.2356, 0.2356]]}}, "values": {"formation_energy_eV_per_atom": -1.344, "energy_above_hull_meV_per_atom": 63, "band_gap_eV": 0.0, "states_at_fermi_level_per_eV_per_atom": 0.41, "unenhanced_sommerfeld_coefficient_mJ_per_K2_per_mol_of_atoms": 0.97, "density_g_per_cm3": 6.35, "volume_Å3_per_atom": 11.07, "magnetic_order": "ferromagnetic", "kind_of_order_is_decided_in_this_method": true, "net_moment_μB_per_formula_unit": 3.0, "dimensions_of_bonding": 3, "is_polar": false, "nearest_neighbours_Å": {"Ni–O": 2.02, "In–O": 2.06}, "neighbours": {"Ni": "6 O at 2.02 Å [NiO₆ octahedron, angles 83 to 97°]", "In": "4 O at 2.06 Å [InO₄ tetrahedron]", "O": "3 Ni at 2.02 Å and 1 In at 2.06 Å"}, "shortest_distances_of_other_pairs_Å": {"Ni–Ni": 3.01, "Ni–In": 3.54, "In–In": 3.69}, "lowest_mixture_of_other_formulas": [{"formula": "Ni7O8", "space_group": "Fm-3m", "share_of_atoms": 0.612, "formation_energy_eV_per_atom": -1.166, "structure_is_from": "our own calculations"}, {"formula": "In2O3", "space_group": "Ia-3", "share_of_atoms": 0.357, "formation_energy_eV_per_atom": -1.94, "structure_is_from": "the Materials Project"}, {"formula": "O2", "share_of_atoms": 0.031}], "energy_above_that_mixture_meV_per_atom": 63}, "notes_on_the_results": {"notes": ["Through its 6 O, Ni shares edges with 6 Ni, and corners with 6 In. Through its 4 O, In shares corners with 12 Ni.", "Learned potentials relaxed some other structures of this formula and put them higher, and DFT didn't calculate them. The nearest is in space group Imma, and is estimated to lie about 85 meV per atom higher.", "The relaxed crystal is itself among the listed phases, one built by analogy.", "Occupations of the d shells' natural orbitals, out of 1 for each spin, with U = 2.4 eV on Ni: Ni, majority 1.00, 0.99 × 2, 0.93 × 2 and minority 1.00 × 2, 0.99, 0.18 × 2.", "The electrons with a U may settle in several states, and this is the lowest that a search found in this cell.", "The crystal comes out as a metal with its U, which suits insulators: a U favours moments, and an order of charges or orbitals that would open a gap can be missed."]}, "run_times": {"relaxation_and_ground_state": ["The learned potential PET-OMat, first guess at the structure, which DFT may not use (14 atoms): 8 s on 4 vCPUs (Intel Xeon).", "r²SCAN+U single point, 12 runs: from 3 s (14 atoms, 5×5×5 k-mesh, light settings) to 40 s (28 atoms, 64 k-points, spin-polarised, light settings) on 4 vCPUs, summing to 3.3 min.", "r²SCAN+U single point (28 atoms, 256 k-points, spin-polarised): 42 s on 16 vCPUs (AMD EPYC).", "r²SCAN+U search for the lowest filling of the orbitals, 2 runs (14 atoms, 16 k-points, spin-polarised, light settings): 4 to 6 s each on 4 vCPUs (AMD EPYC 9R45).", "r²SCAN+U relaxation (14 atoms, 6×6×6 k-mesh, spin-polarised, 5 steps): 21 s on 4 vCPUs (Intel Xeon Platinum 8488C).", "r²SCAN+U relaxation (28 atoms, 108 k-points, spin-polarised, 7 steps): 32 s on 16 vCPUs (AMD EPYC).", "r²SCAN+U single point with band energies, 2 runs (14 atoms, 8×8×8 k-mesh, spin-polarised): 16 s (bands at 9 k-points) and 20 s (bands at 68 k-points) on 4 vCPUs.", "Together these used 38 vCPU-minutes."]}}